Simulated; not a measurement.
{"material": "amorphous Ta₅₆Ti₃₇Nb₇ oxide", "nominal_atomic_percent": {"Nb": 2.11, "O": 69.83, "Ta": 16.89, "Ti": 11.16}, "how_its_cells_were_made": "The learned potential PET-MAD-S 1.6 cooled 6 melts of about 98 atoms (starting temperature 3600 to 4500 K) at 79 to 99 K/ps, with its pressure corrected to DFT's, to 45% of their starting temperature, and then to 300 K in a few ps. VASP, in r²SCAN+rVV10 without spin, then relaxed each glass's atoms and volume at 0 K. Springs kept the hot anions from pairing. So fast a quench leaves more disorder than a real glass has, and the composition may really crystallise or unmix.", "cells": 6, "density": {"method": "The volume that VASP's r²SCAN+rVV10 gave after the learned potential's quench.", "known_error": "It was 4% from the measured density (root mean square) in 45 oxide glasses and dense films.", "g_per_cm3": 6.2}, "thermal_conductivity": {"method": "Calculated by the harmonic theory of Allen and Feldman, in r²SCAN+rVV10 without spin, by our plane-wave PAW DFT code. That relaxed each cell's atoms again at its volume, to 0.003 eV/Å, and found its force constants by perturbation theory, at 500 eV and Γ. They were interpolated to 4×4×4 wavevectors, with the long-ranged forces of the Born charges. A mode's diffusivity sums its couplings to the others by the heat flux, and we gave that sum's delta function a Gaussian's standard deviation of 1.1 to 1.2 meV, which is four spacings of the lower half of the modes. The modes have Bose–Einstein statistics, and the structure is frozen at every temperature. Anharmonicity, the long free paths of sound waves, any electrons' heat and a film's interfaces are left out.", "known_error": "It usually reads low, and it failed its check on films. For about 55 bulk oxide glasses at room temperature, it gave a median 0.8 of the measured value, and 0.65 to 1.1 for eight in ten. About a quarter of those were measured as diffusivities, which we multiplied by our own heat capacities. For 19 oxide and nitride films the median was 0.8 too, but that range was 0.5 to 1.6, and it predicted the changes between one laboratory's films no better than assuming none. In–Zn and In–Ga–Zn oxides read 0.45 to 0.75, and no oxide of Hf or Zr could be checked. Other temperatures are nearly unchecked, and the cold values can be much lower still, as Si₃N₄'s was at 100 K.", "numerical_tests": "In tests on three to fourteen oxide cells each, other k-points, a higher cutoff or HSE06 moved the value at 300 K by under 2%. Twice the atoms moved Al₂O₃'s by 2%, and SiO₂'s by −1 ± 8%. VASP's force constants, with our own sum, agreed within 3% in two cells.", "at_300_k_w_per_m_k": 0.777, "its_standard_error_over_the_cells": 0.02, "by_cell_at_300_k_w_per_m_k": {"1": 0.812, "2": 0.779, "3": 0.801, "4": 0.824, "5": 0.699, "6": 0.748}, "thermal_diffusivity_at_300_k_mm2_per_s": 0.336, "by_temperature_w_per_m_k": {"100 K": 0.38, "150 K": 0.529, "200 K": 0.638, "250 K": 0.718, "300 K": 0.777, "400 K": 0.854, "500 K": 0.899, "600 K": 0.926}}, "minimum_thermal_conductivity": {"method": "Cahill and Pohl's formula, for comparison, with the speeds of sound from Voigt's averages of VASP's r²SCAN+rVV10 elastic constants. For those a learned potential proposed how the ions follow a strain.", "known_error": "For about 75 oxides and nitrides, the value at 300 K was a median 1.0 times the measured one, and 0.7 to 1.6 for eight in ten. Such cells' Young's moduli average about a fifth under the measured ones, so the speeds are probably a tenth low.", "longitudinal_and_transverse_speeds_km_per_s": [4.52, 2.44], "at_300_k_w_per_m_k": 0.86, "at_high_temperature_w_per_m_k": 0.94}, "thermodynamics": {"method": "Our harmonic sums over the same r²SCAN+rVV10 modes of our DFT code, at constant volume.", "known_error": "They weren't checked against measurements. They leave out anharmonicity, expansion, the glass transition and the configurational entropy.", "heat_capacity_j_per_g_k": {"100 K": 0.152, "150 K": 0.229, "200 K": 0.291, "250 K": 0.337, "300 K": 0.372, "400 K": 0.419, "500 K": 0.446, "600 K": 0.463}, "vibrational_entropy_at_300_k_j_per_k_and_mole_of_atoms": 19.2, "zero_point_energy_mev_per_atom": 72.9}, "vibrations": {"method": "Our sums over the same harmonic r²SCAN+rVV10 modes and Allen–Feldman diffusivities of our DFT code, with the cells pooled. A participation ratio is 1 where all atoms share a mode's energy equally.", "known_error": "They weren't checked against measurements. In four cells of various glasses, VASP's wavenumbers agreed within about 5 cm⁻¹ (root mean square). So small a cell describes the lowest band poorly, and overstates a localised mode's participation ratio.", "columns": ["per cent of the modes", "their mean diffusivity in mm²/s", "per cent of the conductivity at 300 K", "their mean participation ratio at Γ", "per cent of the infrared intensity at Γ, by the Born charges of every cell"], "by_wavenumber_per_cm": {"0 to 100": [9.3, 0.538, 20.1, 0.24, 0.7], "100 to 200": [16.4, 0.37, 23.6, 0.37, 4.8], "200 to 300": [16.6, 0.338, 20.3, 0.42, 12.1], "300 to 400": [14.5, 0.304, 14.3, 0.39, 14.3], "400 to 500": [12.7, 0.236, 8.4, 0.32, 16.4], "500 to 600": [9.7, 0.237, 5.4, 0.25, 19.1], "600 to 700": [8.8, 0.235, 4.0, 0.23, 19.9], "700 to 800": [4.1, 0.239, 1.5, 0.21, 6.3], "800 to 900": [4.3, 0.36, 1.8, 0.24, 4.4], "900 to 1000": [3.3, 0.214, 0.7, 0.14, 1.9], "1000 to 1100": [0.4, 0.031, 0.0, 0.07, 0.1]}}, "dielectric_response": {"method": "Perturbation theory in r²SCAN+rVV10 by our DFT code, on a shifted 2×2×2 mesh, with the ions' part from the harmonic modes at Γ. One soft mode can dominate that part in a cell, so these are medians over every cell.", "known_error": "These weren't themselves checked against measurements. In 356 oxide cells both constants were a median 2% above those of a method in VASP, whose static constant erred by about 25% against measured oxides. That one was 1.6 to 1.8 times too high for five of nine films with much La or Zr, and only 0.4 to 0.6 of the four highest measured constants, those of Nb₂O₅, SrTa₂O₆, LaLuO₃ and a bismuth borate.", "electronic_dielectric_constant": 4.71, "static_dielectric_constant": 23.4, "mean_born_charges_e": {"Nb": 6.09, "O": -2.55, "Ta": 6.35, "Ti": 5.05}}, "run_times": ["r²SCAN+rVV10 relaxation, perturbation theory with a field and Allen–Feldman sums in our DFT code, 6 runs (96 to 103 atoms): 448 to 643 s each on 16 vCPUs (AMD EPYC)."]}